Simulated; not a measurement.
{"formula": "Mg2AlSbO6", "space_group": "R3", "property": "second-order optical susceptibility", "method": {"name": "r²SCAN perturbation theory to third order, for the electrons at low frequency with the ions held", "program": "The DFT code, with our own scripts for the figures over directions", "known_error": "In our tests on 17 crystals with gaps over 1.5 eV in r²SCAN, a main entry was typically 15% from the one measured with infrared light and at worst 3 times it, in NaNO₂, and small entries were far rougher."}, "notes": ["The response has local fields but no excitons, and keeps r²SCAN's own gap, which is about 4.3 eV on its k-mesh, though a mesh can miss the band edges.", "d is half of χ⁽²⁾, in Voigt's notation with x along a and z along c. Symmetry, and Kleinman's at low frequency, gives the entries that aren't listed, and all change sign in the inverted crystal.", "A powder's d is Kurtz and Perry's root mean square over orientations, which ignores phase matching. The largest d is a size, without its sign.", "Miller's ratio is the powder's d over the cube of the mean linear susceptibility.", "The values leave out spin–orbit coupling.", "The remaining notes are on the crystal's structure and ground state.", "The gap in r²SCAN is typically 20 to 30% too narrow, by our tests."], "values": {"powder_d_pm_per_V": 1.04, "largest_d_with_pump_and_harmonic_polarised_alike_pm_per_V": 1.58, "light_polarised_for_that_d": "along c", "d_pm_per_V": {"d33": -1.58, "d22": 0.96, "d11": 0.62, "d31": 0.0}, "refractive_indices_for_light_polarised": {"across c": 1.838, "along c": 1.838}, "miller_ratio_pm_per_V": 0.077}, "structure": {"cell": {"a": 5.072, "c": 13.479}, "sites": [["Mg", "3a", 0, 0, 0], ["Mg", "3a", 0, 0, 0.4996], ["Al", "3a", 0, 0, 0.2111], ["Sb", "3a", 0, 0, 0.7088], ["O", "9b", 0.0453, 0.6994, 0.2784], ["O", "9b", 0.0508, 0.3579, 0.7806]], "relaxed_in": "r²SCAN", "starting_structure": "a calculated one from the Alexandria database"}, "ground_state": {"method": "r²SCAN", "program": "dft", "energy_above_hull_meV_per_atom": 33, "magnetic_order": "none"}, "run_times": {"this_property": ["r²SCAN DFPT Raman tensors and χ⁽²⁾ with their ground state (10 atoms, 3×3×3 k-mesh, 5×5×5 k-mesh for the density and further k-points of its own for the field's response): 25 s on 16 vCPUs (AMD EPYC)."]}}